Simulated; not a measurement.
{"formula": "Ba2MgWO6", "space_group": "Fm-3m", "property": "the optical frequencies, with the atoms that move in each", "method": {"name": "lattice dynamics at Γ, starting from the crystal as relaxed in r²SCAN+D3", "program": "our DFT code", "run_in": "r²SCAN+D3", "as_run": ["Our DFT code calculated the vibrations at Γ by perturbation theory in r²SCAN+D3, for the relaxed crystal."], "in_general": "The harmonic frequencies at the zone centre of the primitive cell are calculated in the ground state's own method and magnetic order, for a metal or an insulator. They leave out the longitudinal shift, anharmonicity and the rest of the zone, so they can't show that a crystal is stable. Against 15 or more crystals' measurements, r²SCAN's and HSE06's highest frequency was typically 2 or 3% off, more if soft. Our DFT code gives the force constants, or VASP the forces on displaced atoms, from which our own scripts take them. The scripts impose the crystal's symmetry and the acoustic sum rule, and find the modes."}, "notes": ["Our DFT code calculated the vibrations at Γ by perturbation theory in r²SCAN+D3, for the relaxed crystal."], "values": {"lowest_optical_vibration_at_Γ_in_cm⁻¹": 125, "highest_vibration_at_Γ_without_the_longitudinal_shift_in_cm⁻¹": 819}, "structure": {"cell": {"a": 8.085}, "sites": [["Ba", "8c", 0.25, 0.25, 0.25], ["Mg", "4a", 0, 0, 0], ["W", "4b", 0.5, 0.5, 0.5], ["O", "24e", 0.2615, 0, 0]], "relaxed_in": "r²SCAN+D3", "starting_structure": "a measured one from the Crystallography Open Database"}, "notes_on_the_results": {"notes": ["Optical vibrations at Γ in cm⁻¹, each with the element that has the largest share of its kinetic energy: 125 (×3, 100% Ba), 141 (×3, 52% Ba), 147 (×3, 100% O), 274 (×3, 100% O), 293 (×3, 49% O), 331 (×3, 52% Mg), 444 (×3, 100% O), 566 (×2, 100% O), 600 (×3, 96% O), 819 (100% O). In a polar crystal these are the transverse frequencies.", "Each element's frequency in cm⁻¹, if one of its atoms moved in every primitive cell, all in step, with the other atoms held, as a root mean square over sites and directions: Ba 115, Mg 308, W 233 and O 437. The root mean square of all the frequencies at Γ, with the three acoustic ones as zero, is 363 cm⁻¹."]}, "run_times": {"this_calculation": ["Our DFT code, r²SCAN+D3 DFPT Γ-point phonons with their ground state (10 atoms, 4×4×4 k-mesh): 81 s on 4 vCPUs (AMD EPYC)."]}}